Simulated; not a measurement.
{"formula": "Ni2SnTe2", "space_group": "P6_3/mmc", "property": "one free layer's structure and bands, and the energy to peel it off the crystal", "method": {"name": "r²SCAN+rVV10", "program": "dft", "known_error": "In our tests its exfoliation energies lay within the wide scatter of measurements for three crystals and 35% under the one measurement for a fourth, and of gapless layers only graphene has been compared, whose work function it put 0.3 eV too low."}, "notes": ["Energies are for each Å² that the layer has in the crystal.", "The layer's values leave out spin–orbit coupling.", "The shortest contact between the crystal's layers is Te–Te.", "The layer was relaxed with about 14 Å of vacuum between its images, keeping its symmetry, and wasn't tested for distortions or unstable vibrations. Its cell is converged to about 0.3% by its stress, with any steps made between relaxations in fixed cells.", "The space group and the ground state are the bulk crystal's, as are the sizes of the errors in the later notes, though their warnings about the method hold for the layer too."], "structure": {"free_layer": {"layer_group_in_its_standard_setting": "p-6m2", "cell": {"a": 3.789, "b": 3.789, "gamma": 120.0}, "columns": ["element", "x", "y", "height_Å"], "atoms": [["Ni", 0.6667, 0.3333, -1.356], ["Ni", 0.6667, 0.3333, 1.356], ["Sn", 0.3333, 0.6667, 0.0], ["Te", 0.0, 0.0, -2.651], ["Te", 0.0, 0.0, 2.651]], "relaxed_in": "r²SCAN+rVV10"}, "bulk_crystal": {"cell": {"a": 3.866, "c": 15.957}, "sites": [["Ni", "4e", 0, 0, 0.1665], ["Sn", "2c", "1/3", "2/3", 0.25], ["Te", "4f", "1/3", "2/3", 0.5909]], "relaxed_in": "r²SCAN+rVV10", "starting_structure": "a calculated one, made by putting other elements into a structure from the Materials Project or the Crystallography Open Database and relaxing it with the learned potential PET-OMat"}}, "values": {"exfoliation_energy_meV_per_Å2": 33.4, "exfoliation_energy_meV_per_atom": 86, "layer_band_gap_eV": 0.0, "layer_states_at_fermi_level_per_eV_per_atom": 0.47, "layer_work_function_eV": 5.13, "layer_magnetic_order": "none", "layer_thickness_between_outermost_nuclei_Å": 5.3, "layer_strain_when_freed_percent": -2.0, "layer_spacing_in_the_crystal_Å": 7.98, "shortest_contact_between_layers_Å": 3.66}, "ground_state": {"method": "r²SCAN+rVV10", "program": "dft", "energy_above_hull_meV_per_atom": 0, "magnetic_order": "none"}, "run_times": {"this_property": ["r²SCAN+rVV10 single point, 5 runs (10 atoms, 980 k-points): 8 s to 2.1 min each on 16 vCPUs, summing to 3.7 min.", "r²SCAN+rVV10 single point, 4 runs (5 atoms, cell with vacuum): from 9 s (225 k-points) to 35 s (196 k-points, spin-polarised) on 4 vCPUs (Intel Xeon), summing to 87 s.", "r²SCAN+rVV10 relaxation in a fixed cell, 3 runs (5 atoms, 196 k-points, cell with vacuum): from 14 s to 25 s (both of those: 4 steps) on 4 vCPUs (Intel Xeon), summing to 56 s.", "r²SCAN+rVV10 single point with band energies (5 atoms, 225 k-points, bands at 114 k-points, cell with vacuum): 7 s on 16 vCPUs (Intel Xeon).", "Together these used 71 vCPU-minutes."]}}